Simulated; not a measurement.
{"formula": "Ca2NF", "space_group": "Fd-3m", "property": "surface energy and band edges", "of": {"face": "(2 1 0)", "termination": "Ca, with Ca2N2F2 at 0.14 Å beneath it as cut"}, "method": {"name": "r²SCAN on a slab, with HSE06 for the band edges that are marked so", "program": "dft", "known_error": "In our tests on ten faces, ionisation energies were on average 0.4 eV off in HSE06 and 0.8 in r²SCAN, and up to 1.1 and 1.7 too low (MgO), and seven faces' affinities 0.3 and 0.4 eV off on average, and up to 0.9 and 1.2; the surface energy is untested."}, "notes": ["The band edges are the crystal's own, and leave out the face's states in the gap.", "The cut breaks 10.9 Ca–F (2.59 Å) and 10.9 Ca–N (2.38 Å) bonds per nm², for the two new faces together.", "The slab is bare and stoichiometric. A learned potential (PET-OMat) chose its cut and starting positions, from which r²SCAN relaxed it, with its middle held. A reconstruction may have been missed.", "The remaining notes are on the crystal's structure and ground state.", "The gap in r²SCAN is typically 20 to 30% too narrow, by our tests."], "caution": "Some of these results are doubtful; see the notes after them.", "values": {"surface_energy_J_per_m2": 1.08, "ionisation_energy_eV": 2.91, "electron_affinity_eV": 0.63, "ionisation_energy_hse06_eV": 3.29, "electron_affinity_hse06_eV": 0.29, "gap_at_face_eV": 1.32, "filled_surface_states_above_valence_top_eV": 0.2, "empty_surface_states_below_conduction_bottom_eV": 0.76, "tensile_surface_stress_averaged_over_directions_N_per_m": -0.1, "outer_atoms_move_out_from_slab_middle_A": {"Ca": -0.13}}, "structure": {"origin_choice": 2, "cell": {"a": 9.93}, "sites": [["Ca", "32e", 0.2396, 0.2396, 0.2396], ["N", "16c", 0, 0, 0], ["F", "16d", 0.5, 0.5, 0.5]], "relaxed_in": "r²SCAN", "starting_structure": "a calculated one from the Open Quantum Materials Database", "slab": {"atoms": 128, "thickness_A": 17.8, "surface_cell": {"a": 9.93, "b": 12.16, "gamma": 114.1}}}, "ground_state": {"method": "r²SCAN", "program": "dft", "energy_above_hull_meV_per_atom": 0, "magnetic_order": "none"}, "notes_on_the_results": {"notes": ["The lowest of the face's empty states lies only 1.39 eV under the vacuum level, and so may reach well outside the face.", "Another cut of this face gives 1.22 J/m²."]}, "run_times": {"this_property": ["The learned potential PET-OMat, first guess at the structure, which DFT may not use (16 atoms): 9 s on 4 vCPUs (AMD EPYC).", "The learned potential PET-OMat, screening and relaxations of candidate slabs, 3 runs (at most 128 atoms): from 56 s (1 face) to 3.9 min (7 faces) on 16 vCPUs, summing to 6.4 min.", "r²SCAN relaxation in a fixed cell, 9 runs (cell with vacuum): from 17 s (48 atoms, 9 k-points, 5 steps) to 5.7 min (96 atoms, 18 k-points, 6 steps) on 16 vCPUs (AMD EPYC), summing to 18 min.", "r²SCAN single point, 5 runs: from 10 s (16 atoms, 45 k-points) to 38 s (48 atoms, 9 k-points, cell with vacuum) on 4 vCPUs (AMD EPYC), summing to 1.7 min.", "r²SCAN single point, 22 runs: from 14 s (16 atoms, 99 k-points) to 21 min (192 atoms, 20 k-points, cell with vacuum) on 16 vCPUs (AMD EPYC), summing to 67 min.", "r²SCAN single point with band energies, 3 runs (9 k-points, bands at 10 k-points, cell with vacuum): from 48 s (80 atoms) to 4.7 min (128 atoms) on 16 vCPUs (AMD EPYC), summing to 9.9 min.", "r²SCAN single point with band energies, 2 runs (16 atoms, bands at 1 k-point): 6 s (3×3×3 k-mesh) and 7 s (4×4×4 k-mesh) on 4 vCPUs (AMD EPYC).", "HSE06 single point (16 atoms, 4×4×4 k-mesh): 16 s on 16 vCPUs (AMD EPYC).", "HSE06 single point, 2 runs (cell with vacuum): 8.1 min (48 atoms, 4 k-points) and 23 min (80 atoms, 2 k-points) on 16 vCPUs (AMD EPYC).", "HSE06 single point (80 atoms, 4 k-points, cell with vacuum): 69 min on 32 vCPUs (AMD EPYC).", "HSE06 single point, unfinished (64 atoms, 9 k-points, cell with vacuum): 5.0 h on 16 vCPUs (AMD EPYC).", "Together these used 152 vCPU-hours.", "These runs were for 6 cuts of its faces together."]}}